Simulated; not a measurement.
{"formula": "Mg2MnRhAs2", "space_group": "Ibam", "property": "Bader charges", "method": {"name": "r²SCAN, with Bader's analysis of the density", "program": "our DFT code", "known_error": "In our tests on over 100 crystals, our DFT code's and VASP's mean charges of an element differed by 0.01 e in the median, and by about 0.3 e at most, in perchlorates, where our DFT code's match a calculation with all the electrons."}, "notes": ["A Bader charge is not an oxidation state: in a salt it's usually smaller, and in an alloy it also counts how the atoms share the space.", "Our own script averages the atoms' charges, and gives any maximum of the density on a bond between two like atoms of a non-metal or metalloid to those atoms.", "Electrons between the atoms, as in an electride, count as an atom's unless the density has a maximum there.", "The remaining notes are on the crystal's structure and ground state.", "r²SCAN can give a metal moments that are too large, or that the real one lacks, and can choose the wrong order."], "values": {"mean_charges_e": {"Mg": 1.62, "Mn": 0.58, "Rh": -0.85, "As": -1.48}, "mean_basin_volumes_Å3": {"Mg": 6.2, "Mn": 12.5, "Rh": 19.9, "As": 28.7}}, "structure": {"cell": {"a": 5.599, "b": 12.639, "c": 5.774}, "sites": [["Mg", "8j", 0.2236, 0.3395, 0], ["Mn", "4a", 0, 0, 0.25], ["Rh", "4b", 0.5, 0, 0.25], ["As", "8j", 0.231, 0.1283, 0]], "relaxed_in": "r²SCAN", "starting_structure": "a calculated one from the Alexandria database"}, "ground_state": {"method": "r²SCAN", "program": "our DFT code", "energy_above_hull_meV_per_atom": 74, "magnetic_order": "antiferromagnetic"}, "run_times": {"this_property": ["Our DFT code, r²SCAN single point with Bader charges (24 atoms, 240 k-points, spin-polarised): 1.7 min on 16 vCPUs (Intel Xeon)."]}}